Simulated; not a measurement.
{"formula": "YRhPtIn", "space_group": "F-43m", "property": "Bader charges", "method": {"name": "r²SCAN, with Bader's analysis of the density", "program": "our DFT code", "known_error": "In our tests on over 100 crystals, our DFT code's and VASP's mean charges of an element differed by 0.01 e in the median, and by about 0.3 e at most, in perchlorates, where our DFT code's match a calculation with all the electrons."}, "notes": ["A Bader charge is not an oxidation state: in a salt it's usually smaller, and in an alloy it also counts how the atoms share the space.", "Our own script averages the atoms' charges, and gives any maximum of the density on a bond between two like atoms of a non-metal or metalloid to those atoms.", "Electrons between the atoms, as in an electride, count as an atom's unless the density has a maximum there.", "The values leave out spin–orbit coupling."], "values": {"mean_charges_e": {"Y": 1.72, "Rh": -0.88, "Pt": -1.36, "In": 0.52}, "mean_basin_volumes_Å3": {"Y": 13.3, "Rh": 20.6, "Pt": 23.6, "In": 17.0}}, "structure": {"cell": {"a": 6.681}, "sites": [["Y", "4a", 0, 0, 0], ["Rh", "4c", 0.25, 0.25, 0.25], ["Pt", "4d", 0.75, 0.75, 0.75], ["In", "4b", 0.5, 0.5, 0.5]], "relaxed_in": "r²SCAN", "starting_structure": "a calculated one from the Alexandria database"}, "ground_state": {"method": "r²SCAN", "program": "our DFT code", "energy_above_hull_meV_per_atom": 87, "magnetic_order": "none"}, "run_times": {"this_property": ["Our DFT code, r²SCAN single point with Bader charges (4 atoms, 14×14×14 k-mesh): 12 s on 4 vCPUs (AMD EPYC)."]}}